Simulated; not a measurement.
{"material": "amorphous Si₄₃Y₂₆Al₂₄B₇ oxynitride with 20% N", "nominal_atomic_percent": {"Al": 9.38, "B": 2.74, "N": 12.18, "O": 48.74, "Si": 16.8, "Y": 10.16}, "how_its_cells_were_made": "The learned potential PET-MAD-S 1.6 cooled 6 melts of about 99 atoms (starting temperature 4200 to 4400 K) at 120 K/ps, with its pressure corrected to DFT's, to 45% of their starting temperature, and then to 300 K in a few ps. VASP, in r²SCAN+rVV10 without spin, then relaxed each glass's atoms and volume at 0 K. Springs kept the hot anions from pairing. So fast a quench leaves more disorder than a real glass has, and the composition may really crystallise or unmix.", "cell": "Number 4 of 6. One cell's values scatter about the glass's.", "atoms_in_the_cell": {"Al": 9, "B": 3, "N": 12, "O": 47, "Si": 16, "Y": 10}, "structure": {"method": "A learned potential's quench, last relaxed in r²SCAN+rVV10 by our DFT code.", "cubic_cell_side_angstrom": 10.738, "positions_angstrom": {"Al": [[3.18, 7.52, 5.69], [3.27, 4.45, 9.23], [3.71, 10.15, 9.83], [2.07, 1.89, 7.99], [4.19, 9.74, 3.71], [0.39, 5.1, 3.88], [4.52, 3.39, 7.0], [5.92, 5.42, 8.08], [8.38, 0.44, 2.28]], "B": [[7.48, 7.33, 9.14], [0.33, 3.77, 1.82], [1.48, 2.79, 10.55]], "N": [[2.68, 3.63, 7.57], [4.4, 10.51, 2.1], [7.24, 8.42, 5.47], [7.66, 7.93, 10.44], [10.05, 0.25, 1.62], [2.87, 6.14, 9.67], [10.73, 1.06, 4.22], [3.16, 0.25, 8.0], [5.0, 7.46, 5.67], [2.75, 3.42, 10.66], [7.58, 5.85, 8.81], [9.74, 5.95, 10.61]], "O": [[6.58, 6.39, 3.63], [1.12, 1.99, 9.49], [4.01, 0.08, 5.21], [2.98, 8.39, 4.06], [9.6, 9.46, 5.61], [6.58, 3.81, 3.84], [9.48, 5.54, 4.54], [1.38, 4.01, 4.91], [7.55, 4.52, 0.62], [9.26, 2.95, 5.37], [4.51, 8.49, 10.38], [5.85, 4.58, 6.47], [7.73, 0.47, 5.83], [5.21, 1.69, 7.01], [1.29, 1.53, 6.49], [5.35, 9.7, 7.21], [7.07, 0.48, 1.11], [2.43, 0.09, 0.2], [8.22, 1.86, 3.3], [8.14, 9.85, 3.46], [9.12, 3.67, 9.32], [0.57, 10.1, 8.11], [4.93, 7.02, 8.19], [7.86, 2.86, 7.38], [9.25, 1.03, 8.78], [2.95, 2.12, 2.16], [5.22, 0.22, 10.18], [5.17, 2.52, 0.85], [7.02, 2.1, 9.79], [1.92, 0.1, 2.87], [0.37, 9.08, 3.37], [4.92, 4.14, 8.73], [7.18, 8.1, 8.03], [2.81, 5.84, 5.96], [0.48, 2.91, 0.8], [10.17, 3.52, 2.91], [4.04, 4.52, 2.27], [0.92, 4.96, 2.09], [10.42, 8.45, 0.09], [5.58, 8.72, 3.29], [8.92, 7.23, 2.09], [2.68, 8.73, 9.0], [4.06, 3.1, 5.22], [2.21, 8.7, 6.49], [0.39, 5.08, 7.08], [0.93, 6.8, 4.0], [2.06, 7.79, 1.69]], "Si": [[8.29, 2.33, 8.85], [0.26, 10.7, 2.94], [6.06, 8.26, 6.86], [6.12, 7.71, 4.41], [3.8, 7.43, 9.33], [4.47, 0.25, 6.82], [9.64, 2.28, 3.96], [1.8, 4.64, 6.44], [8.46, 4.99, 10.11], [3.79, 3.29, 1.3], [8.09, 9.84, 5.11], [6.08, 1.4, 0.14], [1.64, 8.02, 3.18], [2.05, 9.62, 7.76], [9.13, 7.46, 0.44], [3.01, 0.5, 1.69]], "Y": [[10.64, 10.61, 10.26], [6.85, 2.42, 5.42], [6.02, 9.18, 1.05], [9.48, 7.72, 4.1], [1.13, 6.52, 0.27], [7.92, 4.94, 2.65], [4.83, 4.92, 4.27], [2.32, 1.88, 4.58], [10.05, 0.62, 6.62], [9.09, 4.69, 6.82]]}}, "density": {"method": "The volume that VASP's r²SCAN+rVV10 gave after the learned potential's quench.", "known_error": "It was 4% from the measured density (root mean square) in 45 oxide glasses and dense films.", "g_per_cm3": 3.4}, "thermal_conductivity": {"method": "Calculated by the harmonic theory of Allen and Feldman, in r²SCAN+rVV10 without spin, by our plane-wave PAW DFT code. That relaxed the cell's atoms again at its volume, to 0.003 eV/Å, and found its force constants by perturbation theory, at 500 eV and Γ. They were interpolated to 4×4×4 wavevectors, with the long-ranged forces of the Born charges. A mode's diffusivity sums its couplings to the others by the heat flux, and we gave that sum's delta function a Gaussian's standard deviation of 1.5 meV, which is four spacings of the lower half of the modes. The modes have Bose–Einstein statistics, and the structure is frozen at every temperature. Anharmonicity, the long free paths of sound waves, any electrons' heat and a film's interfaces are left out.", "known_error": "It usually reads low, and it failed its check on films. For about 55 bulk oxide glasses at room temperature, it gave a median 0.8 of the measured value, and 0.65 to 1.1 for eight in ten. About a quarter of those were measured as diffusivities, which we multiplied by our own heat capacities. For 19 oxide and nitride films the median was 0.8 too, but that range was 0.5 to 1.6, and it predicted the changes between one laboratory's films no better than assuming none. In–Zn and In–Ga–Zn oxides read 0.45 to 0.75, and no oxide of Hf or Zr could be checked. Other temperatures are nearly unchecked, and the cold values can be much lower still, as Si₃N₄'s was at 100 K.", "at_300_k_w_per_m_k": 0.852, "along_x_y_and_z_at_300_k_w_per_m_k": [0.794, 0.92, 0.841], "by_temperature_w_per_m_k": {"100 K": 0.411, "150 K": 0.581, "200 K": 0.702, "250 K": 0.788, "300 K": 0.852, "400 K": 0.936, "500 K": 0.986, "600 K": 1.02}}, "dielectric_response": {"method": "Perturbation theory in r²SCAN+rVV10 by our DFT code, on a shifted 2×2×2 mesh, with the ions' part from the harmonic modes at Γ. One soft mode can dominate that part in a cell.", "known_error": "These weren't themselves checked against measurements. In 356 oxide cells both constants were a median 2% above those of a method in VASP, whose static constant erred by about 25% against measured oxides. That one was 1.6 to 1.8 times too high for five of nine films with much La or Zr, and only 0.4 to 0.6 of the four highest measured constants, those of Nb₂O₅, SrTa₂O₆, LaLuO₃ and a bismuth borate.", "electronic_dielectric_constant": 3.13, "static_dielectric_constant": 9.34, "mean_born_charges_e": {"Al": 2.71, "B": 2.16, "N": -2.25, "O": -1.95, "Si": 3.19, "Y": 3.68}}, "run_times": ["r²SCAN+rVV10 relaxation, perturbation theory with a field and Allen–Feldman sums in our DFT code (97 atoms): 415 s on 16 vCPUs (AMD EPYC)."]}